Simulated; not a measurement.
{"formula": "C20H24Cl4N6Zn2", "space_group": "P-1", "property": "spin–orbit splittings at the band edges", "method": {"name": "r²SCAN with spin–orbit coupling", "program": "dft", "known_error": "In our tests on 11 semiconductors with no atom heavier than tellurium, r²SCAN's split-off energies were typically 5% under the measured ones (in Carrier and Wei, arXiv:cond-mat/0403409), while its gaps are usually too narrow, and its spin splittings have had only one test against measurement (Sakano et al., arXiv:1205.3005)."}, "notes": ["The bands, and so the gap, were made self-consistent with spin–orbit coupling, with no atom moved.", "The crystal has an inversion, which with time reversal keeps every level twofold, so no band's spins are split.", "Coordinates of k are in the reciprocal axes of the conventional cell.", "The remaining notes are on the crystal's structure and ground state.", "In a crystal of molecules, the gap in r²SCAN+rVV10 was typically 35 to 45% narrower than by G₀W₀ in our tests."], "values": {"r²SCAN_gap_without_the_coupling_eV": 2.94, "r²SCAN_gap_with_the_coupling_eV": 2.94, "valence_top_at": "zone-boundary point k = (0.5, −0.5, 0.5)", "conduction_bottom_at": "Γ", "valence_spin_splitting_meV": 0, "valence_spin_splitting_coefficient_α_eV_Å": 0, "conduction_spin_splitting_meV": 0, "conduction_spin_splitting_coefficient_α_eV_Å": 0}, "structure": {"cell": {"a": 7.204, "b": 9.335, "c": 9.604, "alpha": 108.66, "beta": 91.57, "gamma": 92.08}, "sites": [["N", "2i", 0.0038, 0.3011, 0.1175], ["N", "2i", 0.2578, 0.923, 0.9746], ["N", "2i", 0.4452, 0.8232, 0.2559], ["H", "2i", -0.0103, 0.5422, 0.3622], ["H", "2i", 0.0762, 0.195, 0.7547], ["H", "2i", 0.165, 0.9705, 0.187], ["H", "2i", 0.2248, 0.603, 0.3571], ["H", "2i", 0.1705, 0.431, 0.3904], ["H", "2i", 0.2495, 0.1281, 0.491], ["H", "2i", 0.2997, 0.4238, 0.8444], ["H", "2i", 0.3273, 0.5648, 0.1121], ["H", "2i", 0.3702, 0.3062, 0.5148], ["H", "2i", 0.3922, 0.1146, 0.9522], ["H", "2i", 0.4045, 0.1041, 0.1341], ["H", "2i", 0.4694, 0.1356, 0.4116], ["Zn", "2i", 0.1963, 0.7711, 0.769], ["C", "2i", 0.0113, 0.7774, 0.0278], ["C", "2i", 0.0935, 0.2616, 0.87], ["C", "2i", 0.123, 0.4211, 0.1674], ["C", "2i", 0.1284, 0.5047, 0.328], ["C", "2i", 0.1524, 0.9014, 0.0716], ["C", "2i", 0.2177, 0.3869, 0.9206], ["C", "2i", 0.2332, 0.4661, 0.0694], ["C", "2i", 0.3857, 0.1877, 0.5059], ["C", "2i", 0.407, 0.0383, 0.0172], ["C", "2i", 0.4801, 0.1805, 0.6374], ["Cl", "2i", 0.109, 0.8818, 0.6083], ["Cl", "2i", 0.4077, 0.5987, 0.6994]], "relaxed_in": "r²SCAN+rVV10", "starting_structure": "a measured one from the Crystallography Open Database"}, "ground_state": {"method": "r²SCAN+rVV10", "program": "dft", "energy_above_hull_meV_per_atom": 196, "magnetic_order": "none"}, "notes_on_the_results": {"notes": ["Without the coupling, neither edge is a threefold level that lies clear of the other bands, so no split-off energy is given."]}, "run_times": {"this_property": ["r²SCAN single point, 2 runs (56 atoms): 8 s (18 k-points) and 16 s (60 k-points) on 16 vCPUs.", "r²SCAN single point with band energies, 2 runs (56 atoms, 18 k-points): 22 s (bands at 29 k-points) and 32 s (bands at 77 k-points) on 16 vCPUs (Intel Xeon).", "r²SCAN+SOC single point with band energies (56 atoms, 18 k-points, with a search for the band edges over many further k-points): 21 s on 16 vCPUs (AMD EPYC).", "Together these used 26 vCPU-minutes."]}}